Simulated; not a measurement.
{"formula": "Sr2Pd3ZnAs4", "space_group": "P-4m2", "property": "band gap", "method": {"name": "HSE06, without phonons or spin–orbit coupling", "program": "dft", "known_error": "In our tests HSE06 closed several narrow gaps, of up to 0.3 eV, and an optical one of 0.75 eV. A zero can also be false where the real crystal has a lower symmetry."}, "values": {"band_gap_eV": 0.0}, "structure": {"cell": {"a": 4.408, "c": 10.36}, "sites": [["Sr", "2g", 0, 0.5, 0.2552], ["Pd", "1a", 0, 0, 0], ["Pd", "2g", 0, 0.5, 0.6201], ["Zn", "1b", 0.5, 0.5, 0], ["As", "1c", 0.5, 0.5, 0.5], ["As", "1d", 0, 0, 0.5], ["As", "2g", 0, 0.5, 0.8641]], "relaxed_in": "r²SCAN", "starting_structure": "a calculated one from the Alexandria database"}, "ground_state": {"method": "r²SCAN", "program": "dft", "energy_above_hull_meV_per_atom": 41, "band_gap_eV": 0.0, "magnetic_order": "none"}, "run_times": {"this_property": ["HSE06 single point with band energies (10 atoms, 72 k-points, bands at 7 k-points): 35 s on 16 vCPUs (AMD EPYC)."]}}